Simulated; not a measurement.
{"formula": "Au6SnBi", "space_group": "Pmm2", "property": "Bader charges", "method": {"name": "r²SCAN, with Bader's analysis of the density", "program": "our DFT code", "known_error": "In our tests on over 100 crystals, our DFT code's and VASP's mean charges of an element differed by 0.01 e in the median, and by about 0.3 e at most, in perchlorates, where our DFT code's match a calculation with all the electrons."}, "notes": ["A Bader charge is not an oxidation state: in a salt it's usually smaller, and in an alloy it also counts how the atoms share the space.", "Our own script averages the atoms' charges, and gives any maximum of the density on a bond between two like atoms of a non-metal or metalloid to those atoms.", "Electrons between the atoms, as in an electride, count as an atom's unless the density has a maximum there.", "The values leave out spin–orbit coupling."], "structure": {"cell": {"a": 4.429, "b": 6.24, "c": 5.92}, "sites": [["Au", "1a", 0, 0, 0], ["Au", "1d", 0.5, 0.5, 0.4686], ["Au", "2g", 0, 0.247, 0.5913], ["Au", "2h", 0.5, 0.269, 0.9103], ["Sn", "1b", 0, 0.5, 0.1269], ["Bi", "1c", 0.5, 0, 0.3626]], "relaxed_in": "r²SCAN", "starting_structure": "a calculated one from the Alexandria database"}, "values": {"mean_charges_e": {"Au": -0.26, "Sn": 0.78, "Bi": 0.75}, "mean_basin_volumes_Å3": {"Au": 20.3, "Sn": 19.5, "Bi": 22.1}}, "ground_state": {"method": "r²SCAN", "program": "our DFT code", "energy_above_hull_meV_per_atom": 61, "magnetic_order": "none"}, "run_times": {"this_property": ["Our DFT code, r²SCAN single point with Bader charges (8 atoms, 560 k-points): 1.8 min on 4 vCPUs (Intel Xeon)."]}}